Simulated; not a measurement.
{"formula": "Tl3Ba2NpS6", "space_group": "C2/m", "property": "relaxed structure and formation energy", "method": {"name": "r²SCAN+rVV10", "program": "dft", "known_error": "On compounds of Pa to Cm in our tests, with or without rVV10, it missed over 50 measured formation enthalpies by 0.07 to 0.08 eV per atom and 147 volumes by 2.2% on average."}, "notes": ["A learned potential took the relaxation's first steps, and DFT finished it. No distortion of lower symmetry was looked for, except any that an order of spins or orbitals brings, so the crystal may be unstable against one.", "The values with spin–orbit coupling rest on a further run, with no atom moved and the spins started along c. All the others leave it out. With Pa to Cm we haven't tested the coupling's effect on the formation energy against measurement, and it can differ much between functionals and between programs.", "The hull is built from a list of measured and predicted phases of these elements, in the same method. Most of those were relaxed by a learned potential and then loosely by DFT, which in a few left the potential's cell as it was.", "In our tests the cohesive energies of Th to Cm missed by up to 1 eV per atom.", "Without spin–orbit coupling, which lowers free atoms of Tl, Pb, Bi and Po, the cohesive energy is too high.", "A label such as Tl1 counts that element's sites, in the structure's order.", "Our list of phases has no other structure of this formula, so none was compared.", "A partly filled 5f shell has several states in r²SCAN, and a calculation can end in one that is up to 0.1 eV per atom above the lowest, with another gap and another ranking of the magnetic orders.", "The moments on neptunium are the spins alone, without the orbital moment, which opposes the spin and is usually as large or larger. The real moments on neptunium, and their order, may be quite different, or they may vanish.", "Neptunium has no stable isotope, so this crystal is radioactive.", "r²SCAN+rVV10 can choose the wrong magnetic order, or give one to a crystal that really has none."], "values": {"formation_energy_eV_per_atom": -1.436, "energy_above_hull_meV_per_atom": 54, "cohesive_energy_eV_per_atom": 4.34, "band_gap_eV": 0.73, "gap_is_direct": false, "least_direct_gap_eV": 0.82, "density_g_per_cm3": 6.15, "volume_Å3_per_atom": 29.62, "magnetic_order": "antiferromagnetic", "kind_of_order_is_decided_in_this_method": true, "net_moment_μB_per_formula_unit": 0.0, "formation_energy_with_spin_orbit_eV_per_atom": -1.407, "band_gap_with_spin_orbit_eV": 0.66, "dimensions_of_bonding": 3, "is_polar": false, "nearest_neighbours_Å": {"Np–S": 2.6, "Tl–S": 3.03, "Ba–S": 3.11}, "neighbours": {"Tl1": "6 S (4 at 3.14 and 2 at 3.45 Å) [TlS₆ octahedron, angles 71 to 109°]", "Tl2": "6 S (2 at 3.03, 2 at 3.14 and 2 at 3.64 Å)", "Ba": "6 S (2 at 3.11 and 4 at 3.15 Å) [BaS₆ octahedron, angles 72 to 100°]", "Np": "6 S (4 at 2.60 and 2 at 2.73 Å) [NpS₆ octahedron]", "S1": "1 Np at 2.73 Å, 3 Tl (2 at 3.03 and 1 at 3.45 Å) and 2 Ba at 3.15 Å", "S2": "1 Np at 2.60 Å, 2 Ba at 3.11 and 3.15 Å and 3 Tl (2 at 3.14 and 1 at 3.64 Å)"}, "lowest_mixture_of_other_formulas": [{"formula": "Tl4NpS4", "space_group": "C2/m", "share_of_atoms": 0.5, "formation_energy_eV_per_atom": -0.96, "structure_is_from": "Alexandria"}, {"formula": "Ba4NpS6", "space_group": "R-3c", "share_of_atoms": 0.306, "formation_energy_eV_per_atom": -2.325, "structure_is_by_analogy": true}, {"formula": "TlBa2S4", "space_group": "P-1", "share_of_atoms": 0.194, "formation_energy_eV_per_atom": -1.538, "structure_is_by_analogy": true}], "energy_above_that_mixture_meV_per_atom": 54}, "structure": {"cell": {"a": 7.666, "b": 13.083, "c": 7.503, "beta": 109.15}, "sites": [["Tl", "2a", 0, 0, 0], ["Tl", "4g", 0, 0.3376, 0], ["Ba", "4h", 0, 0.1654, 0.5], ["Np", "2d", 0, 0.5, 0.5], ["S", "4i", 0.2858, 0, 0.7272], ["S", "8j", 0.2117, 0.3602, 0.7073]], "relaxed_in": "r²SCAN+rVV10", "before_relaxation": {"source": "a calculated one from the Alexandria database", "space_group": "C2/m", "cell": {"a": 7.679, "b": 13.288, "c": 7.686, "beta": 108.96}, "sites": [["Tl", "2a", 0, 0, 0], ["Tl", "4g", 0, 0.3429, 0], ["Ba", "4h", 0, 0.167, 0.5], ["Np", "2d", 0, 0.5, 0.5], ["S", "4i", 0.2869, 0, 0.7186], ["S", "8j", 0.2093, 0.3608, 0.7053]]}}, "notes_on_the_results": {"notes": ["Through its 6 S, each Tl shares edges with 6 Tl, 4 Ba and 2 Np, and corners with 4 Ba and 2 Np. Through its 6 S, Ba shares edges with 6 Tl, 3 Ba and 3 Np, and corners with 6 Tl. Through its 6 S, Np shares edges with 6 Tl and 6 Ba, and corners with 6 Tl.", "The formation energy is relative to hcp Tl, bcc Ba, α-Np and orthorhombic S₈.", "Its gap is called direct or indirect in the zone of the magnetic cell, which is twice as large as the crystal's primitive cell and folds its bands. r²SCAN puts the filled 5f levels of neptunium too high and the empty ones too low, so the real gap may be much wider than r²SCAN's.", "Spin–orbit coupling changes the gap by at most a third, and on average narrows the direct gaps by under a third of the least one, so the bands are taken not to be inverted by it."]}, "run_times": {"relaxation_and_ground_state": ["The learned potential PET-OMat, first guess at the structure, which DFT may not use (12 atoms): 7 s on 4 vCPUs (AMD EPYC).", "r²SCAN+rVV10 single point, 2 runs (12 atoms): 20 s (60 k-points, light settings) and 4.8 min (3×3×3 k-mesh, spin-polarised) on 4 vCPUs (AMD EPYC).", "r²SCAN+rVV10 single point, 8 runs (spin-polarised): from 72 s (12 atoms, 60 k-points, light settings) to 4.1 min (12 atoms, 192 k-points) on 16 vCPUs (AMD EPYC), summing to 16 min.", "r²SCAN+rVV10 relaxation, 4 runs (spin-polarised): from 1.9 min (12 atoms, 5×5×5 k-mesh, 2 steps) to 6.4 min (24 atoms, 90 k-points, 2 steps) on 16 vCPUs (AMD EPYC), summing to 15 min.", "r²SCAN+rVV10 single point with band energies, 3 runs (24 atoms, spin-polarised): from 4.1 min (24 k-points, bands at 12 k-points) to 9.7 min (90 k-points, bands at 115 k-points) on 16 vCPUs (AMD EPYC), summing to 22 min.", "r²SCAN+rVV10+SOC single point with band energies, 2 runs (24 atoms, 24 k-points): 8.9 min (bands at 12 k-points) and 93 min (with a search for the band edges over many further k-points) on 16 vCPUs (AMD EPYC).", "Together these used 42 vCPU-hours."]}}